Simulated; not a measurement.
{"formula": "Mg5In", "space_group": "Amm2", "property": "relaxed structure and formation energy", "method": {"name": "r²SCAN", "program": "dft", "known_error": "On alloys and other crystals with few anions or none in our tests, it missed measured formation enthalpies by 0.05 eV per atom and volumes by 1.5% on average. Its competing phases and elements may have used any of our builds. Put on one zero, their energies agreed within 0.13 meV per atom in nine of ten, but about one magnetic run in fifty ended in another state."}, "notes": ["A learned potential took the relaxation's first steps, and DFT finished it. No distortion of lower symmetry was looked for, except any that an order of spins or orbitals brings, so the crystal may be unstable against one.", "The hull is built from a list of measured and predicted phases of these elements, in the same method. Most of those were relaxed by a learned potential and then loosely by DFT, which in a few left the potential's cell as it was.", "The states at the Fermi level are averaged over about 0.1 eV.", "A label such as Mg1 counts that element's sites, in the structure's order.", "The formation energy is relative to hcp Mg and tetragonal In.", "The relaxed crystal is itself among the listed phases, one from the Materials Project."], "structure": {"cell": {"a": 5.161, "b": 3.202, "c": 16.4}, "sites": [["Mg", "2a", 0, 0, 0], ["Mg", "2a", 0, 0, 0.332], ["Mg", "2a", 0, 0, 0.6673], ["Mg", "2b", 0.5, 0, 0.221], ["Mg", "2b", 0.5, 0, 0.8883], ["In", "2b", 0.5, 0, 0.5556]], "relaxed_in": "r²SCAN", "before_relaxation": {"source": "a calculated one from the Alexandria database", "space_group": "Amm2", "cell": {"a": 5.216, "b": 3.327, "c": 15.949}, "sites": [["Mg", "2a", 0, 0, 0], ["Mg", "2a", 0, 0, 0.3321], ["Mg", "2a", 0, 0, 0.6648], ["Mg", "2b", 0.5, 0, 0.214], ["Mg", "2b", 0.5, 0, 0.8833], ["In", "2b", 0.5, 0, 0.549]]}}, "values": {"formation_energy_eV_per_atom": -0.049, "energy_above_hull_meV_per_atom": 25, "cohesive_energy_eV_per_atom": 1.87, "band_gap_eV": 0.0, "states_at_fermi_level_per_eV_per_atom": 0.36, "unenhanced_sommerfeld_coefficient_mJ_per_K2_per_mol_of_atoms": 0.85, "density_g_per_cm3": 2.9, "volume_Å3_per_atom": 22.59, "magnetic_order": "none", "dimensions_of_bonding": 3, "is_polar": true, "nearest_neighbours_Å": {"Mg–Mg": 3.14, "Mg–In": 3.15}, "neighbours": {"Mg1": "8 Mg at 3.16 to 3.20 Å and 4 In at 3.17 Å [anticuboctahedron]", "Mg2": "12 Mg at 3.14 to 3.20 Å [anticuboctahedron]", "Mg3": "10 Mg at 3.14 to 3.20 Å and 2 In at 3.16 Å [anticuboctahedron]", "Mg4": "2 In at 3.15 Å and 10 Mg (6 at 3.16, 2 at 3.18 and 2 at 3.20 Å) [anticuboctahedron]", "Mg5": "10 Mg at 3.16 to 3.20 Å and 2 In at 3.18 Å [anticuboctahedron]", "In": "10 Mg at 3.15 to 3.18 Å and 2 In at 3.20 Å [anticuboctahedron]"}, "lowest_mixture_of_other_formulas": [{"formula": "Mg3In", "space_group": "Pm-3m", "share_of_atoms": 0.667, "formation_energy_eV_per_atom": -0.111, "structure_is_from": "the Materials Project"}, {"formula": "Mg", "share_of_atoms": 0.333}], "energy_above_that_mixture_meV_per_atom": 25}, "notes_on_the_results": {"notes": ["Another structure of this formula, one from the Materials Project in space group P-62m, lies 7 meV per atom below the crystal. That structure has a formation energy of −0.056 eV per atom and 22.4 Å³ per atom, and is listed with 6 atoms in its primitive cell. On its own mesh of k-points, that structure's gap is zero in r²SCAN.", "No moments survive from a start with parallel spins."]}, "run_times": {"relaxation_and_ground_state": ["The learned potential PET-MAD, first guess at the structure, which DFT may not use (6 atoms): 7 s on 4 vCPUs (AMD EPYC).", "r²SCAN single point, 4 runs (6 atoms): from 14 s (60 k-points, spin-polarised) to 32 s (630 k-points) on 4 vCPUs (Intel Xeon), summing to 89 s.", "r²SCAN relaxation (6 atoms, 288 k-points, 4 steps): 19 s on 4 vCPUs (Intel Xeon).", "r²SCAN relaxation (6 atoms, 630 k-points, 7 steps): 15 s on 16 vCPUs (Intel Xeon).", "r²SCAN single point with band energies (6 atoms, 336 k-points, bands at 281 k-points): 9 s on 16 vCPUs (Intel Xeon).", "Together these used 14 vCPU-minutes."]}}